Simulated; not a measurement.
{"formula": "Mg12In3Al", "space_group": "P4/mmm", "property": "optical response and colour of a metal", "method": {"name": "r²SCAN", "program": "dft", "known_error": "In our tests on 21 metals, its reflectance near 633 nm missed the measured one by 4 percentage points in the median, but by 19 to 28 in copper, TiN and AuAl₂, and in an earlier test by 38 in VN."}, "notes": ["The spectrum is that of independent particles, without local fields or spin–orbit coupling. The free electrons' damping isn't calculated, but taken as 0.1 eV. The transitions between bands are smeared by 0.1 eV, and their lifetimes, which would smooth peaks and dips, are left out.", "A reflectance is a flat surface's at normal incidence, and the colour is that of its mirror reflection in daylight. They and ε are means over polarisations. The film is free-standing and has that mean ε, and the sunlight is AM1.5G. The sphere is far smaller than the wavelength, and a value for a range is a mean over photon energy. The dip is the lowest clear local minimum from 390 to 750 nm, and its place is only rough.", "The lowest plasmon is taken as the first energy at which ε₁ rises through zero with an ε₂ under 2, or under 5 if that zero is sharp. The strongest peak of energy loss can lie far higher. Over 8 eV ε₁ often grazes zero, so the plasmon can be many eV wide, and another zero could have counted. Its energy hasn't been tested against measurement."], "values": {"unscreened_plasma_energy_of_free_electrons_eV": 7.56, "least_unscreened_plasma_energy_over_polarisations_eV": 7.39, "polarisation_of_plasmon_and_onset": "none, as they are those of the mean ε", "lowest_plasmon_eV": 11.56, "interband_onset_eV": null, "reflectance_percent": {"450 nm": 84, "550 nm": 81, "633 nm": 83, "650 nm": 84}, "permittivity_at_633_nm": {"ε1": -28, "ε2": 16}, "dip_in_reflectance": {"wavelength_nm": 550, "reflectance_percent": 81}, "interband_ε2": {"0.5 eV": 63, "0.75 eV": 24, "1 eV": 58, "1.25 eV": 65, "1.5 eV": 29, "2 eV": 15, "3 eV": 5.9, "5 eV": 0.99}, "plasmonic_quality_−ε1/ε2_at_633_nm": 1.7, "colour_CIELAB": {"L*": 93, "a*": 1, "b*": -1, "C*": 2}, "sunlight_absorbed_by_an_opaque_piece_percent": 16, "daylight_through_a_10_nm_film_percent": 18, "width_of_hyperbolic_range_eV": 0.0, "absorption_of_a_small_sphere_in_water_um2_per_um3": {"400 to 700 nm": 7.1, "700 to 1350 nm": 1.6}, "mean_interband_ε2_from_800_to_2500_nm": 45}, "structure": {"cell": {"a": 4.438, "c": 17.745}, "sites": [["Mg", "1a", 0, 0, 0], ["Mg", "1b", 0, 0, 0.5], ["Mg", "2g", 0, 0, 0.2527], ["Mg", "4i", 0, 0.5, 0.1262], ["Mg", "4i", 0, 0.5, 0.3799], ["In", "1c", 0.5, 0.5, 0], ["In", "2h", 0.5, 0.5, 0.2526], ["Al", "1d", 0.5, 0.5, 0.5]], "relaxed_in": "r²SCAN", "starting_structure": "a calculated one from the Alexandria database"}, "ground_state": {"method": "r²SCAN", "program": "dft", "energy_above_hull_meV_per_atom": 6, "magnetic_order": "none"}, "notes_on_the_results": {"notes": ["The free electrons' plasma energy is 7.56 eV (7.6 across c and 7.4 along c). With the transitions between bands, the lowest plasmon lies at 11.56 eV, where the mean ε₁ rises through zero and ε₂, with the free electrons' part, is 0.07.", "Up to 8 eV, the mean ε₂ of the transitions between bands has a local peak of 71 at 1.2 eV. It is already over 1 at 0.3 eV, the lowest energy that is looked at, so no onset is given. A clear window, in which it stays under 1 just above the plasmon, is looked for only where the plasmon lies under 5 eV.", "The absorption of a small sphere of it in water has no strong, clear peak between 0.5 and 5 eV, but rises to 157 μm² per μm³ by 5 eV. The sphere's plasmon needs ε₁ near −3.5 and a small ε₂."]}, "run_times": {"this_property": ["r²SCAN single point with independent-particle optics (16 atoms, 196 k-points, 98-point k-mesh for the optics, 184 bands, k·p interpolation between the k-points): 2.6 min on 4 vCPUs (AMD EPYC)."]}}